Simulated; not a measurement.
{"formula": "Sc4Pd3Au", "space_group": "R-3m", "property": "Mössbauer parameters", "of": {"nucleus": "197Au"}, "method": {"name": "r²SCAN", "program": "dft", "known_error": "Those of linear gold(I) were 11 to 38% too small, and those of square-planar gold(III) up to 1.9 mm/s off, most of all where the measured one is near zero."}, "notes": ["Spin–orbit coupling is left out, which can move the gradients at and beside Au. In our tests it moved some heavy elements' by next to nothing, and Bi's in Bi₂Se₃ by over half.", "The line was fitted to shifts from −1.47 to +2.45 mm/s, so one outside that range may be further off."], "values": {"sites": {"Au": {"isomer_shift_mm_per_s": null, "quadrupole_splitting_mm_per_s": 0.1, "Vzz_1e21_V_per_m2": 0.97, "asymmetry": 0, "Vzz_axis": "along c (towards a neighbouring Sc)"}}}, "structure": {"cell": {"a": 4.691, "c": 23.013}, "sites": [["Sc", "6c", 0, 0, 0.1233], ["Sc", "6c", 0, 0, 0.3737], ["Pd", "3a", 0, 0, 0], ["Pd", "6c", 0, 0, 0.252], ["Au", "3b", 0, 0, 0.5]], "relaxed_in": "r²SCAN", "starting_structure": "a calculated one from the Alexandria database"}, "ground_state": {"method": "r²SCAN", "program": "dft", "energy_above_hull_meV_per_atom": 5, "magnetic_order": "none"}, "notes_on_the_results": {"notes": ["The parameters are for atoms at rest. Velocities are for the γ ray of 77.3 keV. The splitting has the sign of eQVzz, for the ground level's tabulated quadrupole moment Q of +547 mb (Stone, IAEA, INDC(NDS)-0833, 2021).", "At Au the isomer shift comes out as +6.29 mm/s.", "At Au, a coarser mesh of k-points changes the quadrupole splitting by 0.01 mm/s.", "By Löwdin's projections in the DFT code, Au's d orbitals hold 9.58 electrons, and dxy + dx²−y² − (dxz + dyz)/2 − dz² is 0.00, with z along the axis of Vzz. These counts move charge from anions to cations, so they compare only between sites with like neighbours, and to about 0.03 electron. A positive imbalance makes Vzz more positive, but uneven p orbitals, which aren't counted, often outweigh it.", "The isomer shift is against a source in Pt, from the density at the nucleus by a straight line that is fitted to the measured shifts of 12 sites. It misses those by nearly a fifth of their range, so the shift isn't given as a value."]}, "run_times": {"this_property": ["r²SCAN single point with electric field gradients (8 atoms, 2,916 k-points): 46 s on 4 vCPUs (Intel Xeon).", "r²SCAN single point with electric field gradients on a coarser k-mesh as a check (8 atoms, 1,372 k-points): 55 s on 4 vCPUs (Intel Xeon).", "r²SCAN single point (8 atoms, 784 k-points): 20 s on 4 vCPUs (AMD EPYC).", "Together these used 8.1 vCPU-minutes."]}}